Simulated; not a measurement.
{"what": "The passage of one Pd atom through monolayer h-BN with no defect.", "series": ["Metals through monolayer h-BN with no defect (the metal changes)", "Pd through monolayer h-BN with no defect, under biaxial tension (the strain changes)", "Pd through openings in monolayer h-BN (the opening changes)", "Pd through sheets with no defect (the sheet changes)"], "method": "Plane-wave PAW DFT in our DFT code, with a smooth cutoff about 510 eV, Gaussian smearing of 0.01 eV, a dipole correction and a search for lower electronic states at each minimum and top. Structures, and every value that names no other method, are from r²SCAN+rVV10 on Γ alone, at its own lattice constant. The values of HSE06+rVV10, rev-vdW-DF2, RPBE are single points at those structures, and not their own minima or saddles. HSE06's rVV10 has our DFT code's own fitted damping. RPBE has no dispersion. VASP 6.6.1 repeated r²SCAN+rVV10's single points with its own PAW datasets, at 600 eV. The periodic cell is neutral, with one guest, and the sheet free-standing, with no substrate, metal film or field. Energies are static, with no zero-point or thermal terms, and with collinear spin and no spin–orbit coupling.", "search": "The learned potential PET-MAD-S 1.6 proposed the structures: it dropped the atom on up to ten spots of each face (or of one, where they're alike) and put it at 16 random places in the sheet, all within 2.3 Å of the cell's middle, and relaxed 5 ways through, of which 1 had its minima relaxed in DFT. The minima and tops given here were then relaxed in r²SCAN+rVV10, with every atom free and the cell fixed, the tops by a climbing elastic band. The atom was also dropped on any of the usual sites that those lacked in r²SCAN+rVV10 itself. The path is the lowest over all those hops, which may be joined through copies by symmetry. Hops that looked far lower than the highest weren't climbed. No path was tried on which the atom stays behind in place of one of the sheet's, so a lower route may exist.", "lab_check": "The barriers are unchecked, as we found no measured one for a metal's passage through a known opening. Against related measurements, mostly on supported sheets or bulk crystals, r²SCAN+rVV10 missed two of our marks. Taking a top under the free atom's energy plus 0.3 eV as passable, it gave 4 of 5 reported outcomes (3 of them inferred with DFT's help), but not the only one that was blocked, Au at bilayer silica. For K on graphene it gave a binding 46% (0.46 eV) stronger, and a height just over 7% lower, than those on graphite, against marks of 25% and 7%. It met our marks on 6 bond lengths in graphene's holes (1.2% off on average; 4 are EXAFS fits of N-doped carbon powders) and on adatoms' sites and magnetism (5 of 6 right, but not Co's site).", "known_errors": "The search can miss a lower path or minimum. A second one, with other random starts and twice the effort, moved 5 of 58 random cases' barriers by over 0.1 eV: one down by 0.4 eV (53%), and four up by 8 to 14%. Another learned potential led DFT to a barrier over 0.1 eV lower in 2 of 27 (by 4 to 5%), and to such a deeper minimum in 1 of 28 (by 7% of its binding). Cells about twice as large moved 10 barriers by 0.05 eV on average (1.5% of their mean, but 45% of the smallest), and their binding energies by up to 7%, though the cases that depend most on the k-mesh weren't among them. In 4 cases VASP, on the same structures, differed by up to 0.02 eV in the barrier (at most 8%) and up to 0.13 eV in the binding energy (29% of that one).", "definitions": "A minimum counts if the guest has pulled none of the sheet's atoms from its place, or else only where no other was found. A landing is the lowest such one that an atom dropped from that side relaxed into, which can lie within the sheet, or at which the proposed paths stopped at over 0.5 Å from the middle on that side, if the way from there has the same top. A barrier is the path's top over that landing, so it leaves out the energy to get away again afterwards. The binding energy is the free atom's and the empty sheet's, less that of the deepest minimum that counts, which needn't lie on the path. A height is over the sheet's middle plane, as that lies about the atom. The solid metal is fcc Pd.", "empty_sheet": {"cell": "B36N36", "unstrained_lattice_constant_A": 2.499, "faces_are_alike": true, "widest_straight_channel_radius_to_the_nuclei_A": 1.44, "buckling_A": 0.01, "cell_moment_muB": {"r²SCAN+rVV10": 0.0, "HSE06+rVV10": 0.0, "rev-vdW-DF2": 0.0, "RPBE": 0.0, "r²SCAN+rVV10 in VASP": 0.0}, "highest_filled_and_lowest_empty_level_from_the_upper_vacuum_eV": {"r²SCAN+rVV10": [-6.04, -0.84], "HSE06+rVV10": [-6.58, -1.03]}}, "free_atom_moment_muB": {"r²SCAN+rVV10": 0.0, "HSE06+rVV10": 0.0, "rev-vdW-DF2": 0.0, "RPBE": 0.0, "r²SCAN+rVV10 in VASP": 0.0}, "energies": {"barrier_from_above_eV": {"r²SCAN+rVV10": 6.98, "HSE06+rVV10": 7.57, "rev-vdW-DF2": 6.71, "RPBE": 6.47, "r²SCAN+rVV10 in VASP": 6.98}, "binding_energy_eV": {"r²SCAN+rVV10": 1.29, "HSE06+rVV10": 0.99, "rev-vdW-DF2": 1.11, "RPBE": 0.48, "r²SCAN+rVV10 in VASP": 1.28}, "top_over_the_free_atom_eV": {"r²SCAN+rVV10": 5.69, "HSE06+rVV10": 6.58, "rev-vdW-DF2": 5.6, "RPBE": 6.0, "r²SCAN+rVV10 in VASP": 5.7}, "deepest_minimum_over_the_solid_metal_eV": {"r²SCAN+rVV10": 3.15}, "top_over_the_solid_metal_eV": {"r²SCAN+rVV10": 10.13}}, "agreement": {"barrier_from_above": "The 4 functionals span 1.10 eV (16% of r²SCAN+rVV10's value), and agree on the sign.", "binding_energy": "The 4 functionals span 0.81 eV (63% of r²SCAN+rVV10's value), and agree on the sign.", "top_over_the_free_atom": "The 4 functionals span 0.98 eV (17% of r²SCAN+rVV10's value), and agree on the sign."}, "rates": {"about": "log₁₀ of the passages a second of an atom at the upper landing, by Arrhenius's law with an assumed, and not calculated, attempt frequency of 10¹³ per second. It leaves out getting away on the far side, and the atom's leaving by easier ways.", "at_100_C": {"r²SCAN+rVV10": -81.3, "HSE06+rVV10": -89.2, "rev-vdW-DF2": -77.6, "RPBE": -74.4, "spread_in_decades": 14.9}, "at_400_C": {"r²SCAN+rVV10": -39.3, "HSE06+rVV10": -43.7, "rev-vdW-DF2": -37.2, "RPBE": -35.4, "spread_in_decades": 8.2}}, "landing_from_above": {"height_A": 2.1, "nearest_neighbours_A": {"N": [2.12]}, "guest_hirshfeld_moment_muB": 0.0, "guest_bader_charge_e": 0.06, "largest_move_of_a_sheet_atom_A": 0.08, "cell_moment_muB": {"r²SCAN+rVV10": 0.0, "HSE06+rVV10": 0.0, "rev-vdW-DF2": 0.0, "RPBE": 0.0, "r²SCAN+rVV10 in VASP": 0.0}, "highest_filled_and_lowest_empty_level_from_the_upper_vacuum_eV": {"r²SCAN+rVV10": [-4.64, -2.43], "HSE06+rVV10": [-5.28, -2.15]}}, "top_of_the_path": {"height_A": 0.38, "nearest_neighbours_A": {"B": [1.96, 1.98], "N": [1.99, 2.18]}, "guest_hirshfeld_moment_muB": 0.0, "guest_bader_charge_e": -0.03, "sheet_bonds_opened": ["B–N from 1.44 to 3.47 Å", "B–N from 1.44 to 3.18 Å"], "largest_move_of_a_sheet_atom_A": 2.22, "cell_moment_muB": {"r²SCAN+rVV10": 0.0, "HSE06+rVV10": 0.0, "rev-vdW-DF2": 0.0, "RPBE": 0.0, "r²SCAN+rVV10 in VASP": 0.0}, "highest_filled_and_lowest_empty_level_from_the_upper_vacuum_eV": {"r²SCAN+rVV10": [-5.24, -2.87], "HSE06+rVV10": [-5.96, -2.63]}, "energy_of_bending_the_sheet_alone_eV": 10.9}, "path": {"about": "From above to below, in r²SCAN+rVV10. Energies count from the landing from above, and the images' include the smearing's entropy.", "steps": [{"minimum_eV": 0.0, "height_A": 2.1, "nearest_neighbours_A": {"N": [2.12]}}, {"hop": "climbed", "top_eV": 6.98, "images_height_A": [2.1, 2.14, 2.0, 1.39, 0.38, -1.35, -1.72, -2.05, -2.1], "images_eV": [0.0, 0.21, 1.87, 6.35, 6.98, 6.09, 3.12, 0.17, 0.0], "images_cell_moment_muB": [0, 0, 0, 0, 0, 0, 0, 0, 0]}, {"minimum_eV": 0.0, "height_A": -2.1, "nearest_neighbours_A": {"N": [2.12]}}]}, "structures": {"about": "Cartesian positions in Å, from r²SCAN+rVV10, of the guest and of 24 of the sheet's atoms about its way.", "cell": [[14.996, 0.0, 0.0], [-7.498, 12.987, 0.0], [0.0, 0.0, 14.0]], "empty": ["B 0.00 1.44 0.00", "N 1.25 0.72 0.00", "B -1.25 3.61 0.00", "N 0.00 2.89 0.00", "B 2.50 -2.89 0.00", "B 1.25 -0.72 0.00", "N 2.50 -1.44 0.00", "B 2.50 1.44 0.00", "N 3.75 0.72 0.00", "B 1.25 3.61 0.00", "N 2.50 2.89 0.00", "B 3.75 -0.72 0.00", "N -3.75 0.72 0.00", "B -2.50 -2.89 0.00", "N -1.25 -3.61 0.00", "B -3.75 -0.72 0.00", "N -2.50 -1.44 0.00", "B -2.50 1.44 0.00", "N -1.25 0.72 0.00", "N -2.50 2.89 0.00", "B 0.00 -2.89 0.00", "N 1.25 -3.61 0.00", "B -1.25 -0.72 0.00", "N 0.00 -1.44 0.00"], "landing_from_above": ["Pd 1.25 0.73 2.15", "B -0.01 1.45 0.08", "N 1.25 0.72 0.03", "B -1.25 3.61 0.01", "N 0.00 2.89 0.03", "B 2.50 -2.89 0.01", "B 1.25 -0.74 0.08", "N 2.51 -1.45 0.03", "B 2.51 1.45 0.08", "N 3.76 0.72 0.03", "B 1.25 3.61 0.01", "N 2.50 2.89 0.03", "B 3.75 -0.72 0.01", "N -3.75 0.72 -0.01", "B -2.50 -2.89 -0.01", "N -1.25 -3.61 -0.01", "B -3.75 -0.72 -0.01", "N -2.50 -1.44 -0.01", "B -2.50 1.44 0.01", "N -1.26 0.72 0.03", "N -2.50 2.89 0.01", "B 0.00 -2.89 0.01", "N 1.25 -3.61 0.01", "B -1.25 -0.72 0.01", "N -0.01 -1.45 0.03"], "top_of_the_path": ["Pd 0.14 0.55 0.73", "B 0.65 2.08 1.85", "N 1.67 1.24 2.13", "B -1.24 3.62 0.60", "N 0.06 3.19 1.24", "B 2.46 -2.91 -0.16", "B 1.12 -0.93 -0.14", "N 2.43 -1.45 0.01", "B 2.63 1.59 1.08", "N 3.71 0.73 0.57", "B 1.32 3.76 0.66", "N 2.55 2.99 0.61", "B 3.68 -0.70 0.28", "N -3.76 0.69 -0.25", "B -2.54 -2.94 -0.62", "N -1.28 -3.67 -0.63", "B -3.78 -0.75 -0.44", "N -2.57 -1.51 -0.66", "B -2.46 1.38 -0.19", "N -1.32 0.64 -0.62", "N -2.42 2.81 0.27", "B -0.03 -2.97 -0.61", "N 1.24 -3.65 -0.38", "B -1.33 -0.77 -0.71", "N -0.04 -1.54 -0.72"]}, "run_times": ["relaxation with r²SCAN+rVV10 in our DFT code (2 atoms): 4 s on 8 vCPUs (AMD EPYC).", "starting structures, relaxed by the learned potential PET-MAD-S 1.6 (72 atoms): 69 s on 4 vCPUs (AMD EPYC).", "r²SCAN+rVV10 relaxations in our DFT code, with searches for lower electronic states, 7 runs (72 to 73 atoms): 25 to 164 s each on 16 vCPUs (AMD EPYC, Intel Xeon).", "a search for resting places and paths, by the learned potential PET-MAD-S 1.6 (73 atoms): 830 s on 8 vCPUs (AMD EPYC).", "r²SCAN+rVV10 climbing elastic band in our DFT code, with a search for lower electronic states at its top (73 atoms): 273 s on 16 vCPUs (AMD EPYC).", "single points in our DFT code, with searches for lower electronic states, by r²SCAN+rVV10, rev-vdW-DF2, RPBE, 4 runs (1 to 73 atoms): 69 to 225 s each on 16 vCPUs (AMD EPYC).", "HSE06+rVV10 single point in our DFT code, started from r²SCAN+rVV10's, with searches for lower electronic states, 4 runs (1 to 73 atoms): 20 to 28 s each on one H200.", "single points in our DFT code, with searches for lower electronic states, by r²SCAN+rVV10 (72 atoms): 89 s on 16 vCPUs (AMD EPYC).", "r²SCAN+rVV10 relaxation of the solid metal in our DFT code (1 atoms): 19 s on 8 vCPUs (AMD EPYC)."]}